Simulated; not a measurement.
{"formula": "AgPO3", "space_group": "P2_1/c", "property": "point defect", "of": {"defect": "interstitial Cu"}, "method": {"name": "HSE06 supercell at one k-point, with the atoms held where r²SCAN left them after a search in PBEsol, and corrected for its size", "program": "VASP 6.6.1, with our DFT code for the band gap and the permittivities, and pydefect 0.10.1 for the correction"}, "notes": ["Charges from +3 to −1 were calculated, in a supercell of 80 atoms whose images lie 10.4 Å apart. There, at one mean-value k-point, away from Γ, VASP relaxed ten defect structures with PBEsol, and then, with r²SCAN, the best at each charge that the defect held. A relaxation stops, often at its first step in the second functional, once it is predicted to gain under 4 meV more in the first or 8 meV in the second, and that gain is counted. One that runs out of steps may have up to 50 meV left. The size correction (after Kumagai and Oba) uses a static permittivity of 7.1 to 10.5 by axis.", "Where Cu has a partly filled d or f shell, its levels are less sure, since its structures and spins come from semilocal functionals, and a hybrid too can misplace such a shell.", "Only its likeliest places were calculated, so a lower one may have been missed. Only the nearest neighbours are listed, so longer bonds may be left out.", "The remaining notes are on the crystal's structure and ground state.", "A crystal with this formula and space group has been made, but this one began from another, predicted structure, and needn't have the same arrangement of atoms.", "r²SCAN puts Cu's and Ag's filled d levels too high, so such a compound's gap is typically 0.8 to 1.5 eV too narrow, and can close."], "caution": "Some of these results are doubtful; see the notes after them.", "structure": {"cell": {"a": 5.825, "b": 4.278, "c": 11.272, "beta": 109.72}, "sites": [["Ag", "4e", 0.1685, 0.139, 0.4222], ["P", "4e", 0.3563, 0.6277, 0.6709], ["O", "4e", 0.1174, 0.4928, 0.6679], ["O", "4e", 0.4335, 0.6309, 0.2868], ["O", "4e", 0.3842, 0.7256, 0.0565]], "relaxed_in": "r²SCAN", "starting_structure": "a calculated one from the Alexandria database"}, "values": {"host_band_gap_eV": 3.82, "stable_charges": null, "transition_levels": [{"charges": "+1/-1", "above_valence_band_eV": null, "below_conduction_band_eV": null}]}, "ground_state": {"method": "r²SCAN", "program": "our DFT code", "energy_above_hull_meV_per_atom": 14, "magnetic_order": "none"}, "notes_on_the_results": {"notes": ["VASP then ran HSE06 on three of the defect's structures and on the perfect cell, with the atoms held. Those are the states that were stable in r²SCAN or might become so, with any other spin that lay lowest in PBEsol but that neither of the two could hold, and the hybrid hasn't tested any other charge. The valence-band top is the perfect cell's highest level, moved by r²SCAN's step from its k-point to the true top, and the gap of 3.8 eV is HSE06's by our DFT code.", "As the Fermi level rises through the gap, the defect's charge seems to go from +1 to −1. (+1/−1) isn't settled: at a charge of 0, the study in r²SCAN, with self-interaction taken out, traps its electron, and the hybrid binds it less than that study does, and by under 0.6 eV if at all, on a structure from that study. Whatever that state's energy, the charges +1 and −1 cross 3.49 eV above the valence-band top and 0.34 eV below the conduction-band bottom, so the donor level is at least that deep. The charge of −1 may not be stable at all, since the state at a charge of 0 may lie lower.", "Counting from the valence-band top, the study from r²SCAN's energies, in the same gap, has (+1/0) at 2.85 eV. That study's energy at a charge of 0 isn't plain r²SCAN's, whose self-interaction tends to spread a carrier. The trapped electron's energy is taken from its orbital, as calculated in the same structure without that carrier. Not all of that study's levels are settled.", "At a charge of +1, it has 2 O at 1.82 to 1.85 Å. At a charge of −1, it has 2 O at 1.95 to 2.21 Å, and 2 Ag atoms have moved 0.7 to 0.8 Å off their sites.", "With self-interaction taken out, the study in r²SCAN traps an electron 0.98 eV from the conduction-band bottom, at a charge of 0. Methods can differ by half an eV or more on such a carrier, even on one structure.", "These further numbers aren't settled. A state at a charge of 0 isn't counted, since a carrier is bound less than in r²SCAN with its self-interaction taken out. If it is counted, then by HSE06's own states, at +1, 0 and −1, the metastable (+1/0) lies 0.31 eV below the conduction-band bottom.", "No starting structure put a second electron into the first one's distortion, so a state with two may lie lower than any here, which would deepen its level or add one.", "HSE06 often makes so wide a gap too narrow, by a few tenths of an eV or, in the widest, by over 2 eV, so levels may lie further from one edge or both than is given, and one just inside the true gap may be missed.", "The remaining notes are on the crystal's structure and ground state.", "The crystal's relaxation moved far from the starting structure.", "The crystal lies 14 meV per atom above another structure of this formula, a measured one (COD 2229539) in space group P2_1/c too but with its atoms arranged differently."], "on_the_method": {"known_error": "This sort of defect wasn't checked systematically, but donors' levels deeper than 0.1 eV were 0.3 eV from measured ones on average, and anion vacancies' 0.5 eV."}}, "run_times": {"this_property": ["Our DFT code, r²SCAN single point (20 atoms, 36 k-points): 13 s on 4 vCPUs (Intel Xeon).", "Our DFT code, r²SCAN single point (20 atoms, 150 k-points): 10 s on 16 vCPUs (Intel Xeon).", "Our DFT code, HSE06 single point (20 atoms, 40 k-points): 70 s on 16 vCPUs (Intel Xeon).", "Our DFT code, r²SCAN single point with band energies (20 atoms, 80 k-points, bands at 4 k-points): 25 s on 4 vCPUs (Intel Xeon).", "Our DFT code, r²SCAN DFPT Γ-point phonons, permittivity and Born charges with their ground state (20 atoms, 60 k-points, further k-points of its own for the field's response): 87 s on 16 vCPUs (Intel Xeon).", "pydefect, finite-size charge corrections, 21 runs: 1 to 3 s each on 4 vCPUs, summing to 39 s.", "Its runs, timed or not, include those on the perfect crystal, and the semilocal search for the defect's structures."]}}